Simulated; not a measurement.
{"capacitor": "A film of tetragonal (P4mm) BaTiO₃ (001), 17 cation planes thick, ending in TiO₂, at −1% strain, between SrO-ended SrRuO₃(001) electrodes", "model": "It's a periodic stack at 0 K, which starts as one domain with abrupt, coherent interfaces, though the search may move their outermost anions. One slab of the electrode joins the film's top to the next image's bottom, which shorts the capacitor. The cell's area is 15.4 Å², each plane has 1 of the film's cations, and the electrodes are strained onto it. The strain is biaxial, and counted from the stress-free polar bulk. Below, the bulk is a crystal that is held at the film's lattice in the plane, and relaxed across it. All but three planes at each face of the film move sideways as one, so in its middle the octahedra can't tilt, nor the film polarise in its plane. Each electrode is centred on the fourfold axis of a simple perovskite's cell, and the stack is held to whatever symmetry it has.", "method": "Plane-wave PAW DFT in VASP 6.6.1 at 520 eV, with 6 irreducible k-points, Gaussian smearing of 0.15 eV and no spin. For each face the learned potential PET-MAD proposed structures, from the registries that keep a simple perovskite's fourfold axis, at one orientation of the electrode. The whole stack's atoms and its third cell vector were then relaxed in r²SCAN+rVV10, with PET-MAD proposing the steps. Every other method is a single point on that structure. A barrier is the distance from the Fermi level to the film's band edge, extrapolated to its outermost cations along the straight line of the electrostatic potential at its middle's atoms, whose slope is the field. In a polar (001) fluorite that line is fitted with a tail from each face, which falls to 31% a plane, so its field is the one that the middle would have without the faces' distortions. r²SCAN+rVV10's edges are those of a crystal that repeats the film's middle, on a Γ-centred mesh and without spin–orbit coupling. Each other method's edges are those, moved by its difference from r²SCAN+rVV10 in the bulk. r²SCAN+rVV10, PBEsol, LDA and RPBE, whose gaps are too small, are each self-consistent in the whole stack, as is TASK, whose gap is wider. The values with HSE06's edges keep r²SCAN+rVV10's potential and Fermi level in the stack. The polarisation is the Berry phase of the crystal that repeats the middle, and the displacement field adds the electrons' response to the film's field, by PBEsol's optical permittivity. A layer's offset is null where it lacks a fifth or more of the bulk's anions. A contact is a pair within 1.2 times the sum of its covalent radii, and isn't a bond where anions lie between two metals.", "known_errors": "These ideal interfaces miss our marks against measured ones, which are rough, oxidised and full of defects. Our 52 barriers with HSE06's edges are a mean of 0.6 eV (28%) off, counting three that we couldn't calculate as wholly wrong, and their changes between electrodes 0.47 eV (94%), with 71% of signs right. In GaN the Fermi level always came out too near the valence band, by up to 1.2 eV. In our own tests, HSE06 in the whole stack differed from its edges alone by a mean of 0.15 eV, and by up to 0.7 (25%). An electrode twice as thick moved two stacks' barriers by up to 0.07 eV (3%), and Quantum ESPRESSO matched VASP's PBEsol barriers to a mean of 0.01 eV (under 1%). The barriers' changes on switching also miss our mark. Eight are a mean of 0.7 eV (130%) from measured ones, which is worse than guessing no change. SrRuO₃'s screening length on BaTiO₃ is 2.1 and 3.4 times two measured ones. An electrode twice as thick moved two stacks' changes by 0.05 eV (14 and 10%). Faces of nearly the same energy can have very different barriers, and the search can miss a lower one. Between HfO₂, Hf₀.₅Zr₀.₅O₂ and ZrO₂ on one electrode, beyond the usual shift between those films, 30% of the barriers differed by over 0.25 eV (14% of their mean), and the worst by 2.5 eV, which can reverse the change on switching. So such a difference may come from the face that was found, and not from the film or electrode.", "numerical_checks": "The relaxation took 7 DFT points, and left a largest force of 0.036 eV/Å. A single point with spin ended with moments of up to 1.50 µB, on Ru, and an energy 0.900 eV a cell lower. A finer k-mesh moves PBEsol's barriers by up to 0.021 eV (1.1% of its gap), and the voltage across the film from -0.890 to -0.890 V (by 0%). Spin moves r²SCAN+rVV10's barriers by up to 0.144 eV (6.4% of its gap), and the voltage across the film from -0.995 to -0.933 V (by 6%).", "doubts": ["Some of these results are doubtful; see the notes after them."], "the_film's_bulk": {"lattice": "held at the film's in the plane", "atoms_in_its_cell": 5, "that_cell's_r²SCAN+rVV10_edges_A": [3.926, 3.926, 4.118], "angles_deg": [90.0, 90.0, 90.0], "gaps_eV": {"r²SCAN+rVV10": 2.26, "PBEsol": 1.85, "LDA": 1.8, "RPBE": 1.93, "TASK": 2.65, "HSE06": 3.37}, "the_polar_phase's_r²SCAN+rVV10_polarisation_across_the_film_uC_per_cm2": 39.5, "its_PBEsol_optical_permittivity": 5.45}, "the_electrodes": {"crystal": "cubic perovskite SrRuO₃", "face": "SrO-ended SrRuO₃(001)", "r²SCAN+rVV10_bulk_a_b_c_A": [3.919, 3.919, 3.919], "principal_strains_to_fit_the_film_percent": [0.2, 0.2], "atomic_planes": 7, "atoms_in_its_first_plane": {"Sr": 1, "O": 1}}, "on_switching": {"about": "The downward state is the upward one inverted. Each electrode keeps one registry in both polarities, but its bonding can change. The effective screening length is ε₀ times the barrier's change over the displacement field's, and is negative where that bonding outweighs the imperfect screening.", "either_electrode": {"electron_barrier_with_the_polarisation_pointing_away_less_towards_it_eV": {"r²SCAN+rVV10": 1.0, "PBEsol": 0.89, "LDA": 0.89, "RPBE": 0.92, "TASK": 1.1, "the_methods_agree_in_sign": "yes", "PBEsol_on_a_finer_k-mesh": 0.89, "r²SCAN+rVV10_with_spin": 0.93}, "r²SCAN+rVV10_effective_screening_length_A": 0.163}}, "polarised_upwards": {"outcome": "It stays polar, with 72% of the bulk's polarisation across its middle.", "between_the_outermost_cation_planes_A": 32.58, "barriers_at_the_bottom_and_top_eV": {"HSE06's edges on r²SCAN+rVV10's line-up": {"for_electrons": [1.65, 0.65], "for_holes": [1.71, 2.7]}, "r²SCAN+rVV10": {"for_electrons": [1.25, 0.25], "for_holes": [0.99, 1.98]}, "PBEsol": {"for_electrons": [0.94, 0.05], "for_holes": [0.88, 1.77]}, "LDA": {"for_electrons": [0.9, 0.01], "for_holes": [0.88, 1.77]}, "RPBE": {"for_electrons": [1.02, 0.1], "for_holes": [0.9, 1.81]}, "TASK": {"for_electrons": [1.46, 0.36], "for_holes": [1.17, 2.28]}, "PBEsol_on_a_finer_k-mesh": {"for_electrons": [0.96, 0.07], "for_holes": [0.86, 1.75]}, "r²SCAN+rVV10_with_spin": {"for_electrons": [1.1, 0.17], "for_holes": [1.13, 2.07]}}, "upward_field_in_the_film_MV_per_cm": {"r²SCAN+rVV10": -3.1, "PBEsol": -2.7, "LDA": -2.7, "RPBE": -2.8, "TASK": -3.4}, "r²SCAN+rVV10_in_the_middle": {"upward_polarisation_of_its_structure_at_no_field_uC_per_cm2": 28.5, "upward_displacement_field_uC_per_cm2": 27.1, "strain_across_the_film_percent": -1.1}, "r²SCAN+rVV10_cation_planes_from_the_bottom": {"height_A": [0.0, 1.99, 4.08, 6.06, 8.16, 10.12, 12.23, 14.2, 16.3, 18.27, 20.38, 22.35, 24.45, 26.42, 28.53, 30.5, 32.58], "cations'_offset_above_their_layer's_anions_A": [0.12, 0.1, 0.11, 0.1, 0.12, 0.1, 0.12, 0.1, 0.12, 0.1, 0.12, 0.1, 0.12, 0.1, 0.12, 0.1, 0.08], "that_offset_in_the_bulk_A": [0.17, 0.16, 0.17, 0.16, 0.17, 0.16, 0.17, 0.16, 0.17, 0.16, 0.17, 0.16, 0.17, 0.16, 0.17, 0.16, 0.17], "states_at_the_Fermi_level_per_eV_and_cation": [0.02, 0.0013, 0.00033, 1.4e-05, 1.2e-05, 2.9e-07, 5.2e-07, 1.1e-08, 3.2e-07, 1.7e-08, 4.1e-06, 3.5e-07, 6.8e-05, 1.2e-05, 0.0013, 0.001, 0.036], "cations'_mean_Bader_charge_e": [2.3, 1.56, 2.3, 1.56, 2.29, 1.56, 2.29, 1.56, 2.29, 1.56, 2.29, 1.56, 2.29, 1.56, 2.3, 1.56, 2.28]}, "r²SCAN+rVV10_interfaces": {"bottom": {"outermost_cations_to_the_electrode's_first_plane_A": 1.98, "that_plane's_buckling_A": 0.09, "outermost_non-metals'_heights_beyond_those_cations_A": {"O": [0.12, 0.12]}, "contacts_from_the_film_to_the_electrode": [{"pair": "Ti–O", "per_nm2": 6.5, "shortest_and_mean_A": [2.02, 2.02]}, {"pair": "O–Sr", "per_nm2": 26.0, "shortest_and_mean_A": [2.67, 2.67]}, {"pair": "Ti–Sr", "per_nm2": 26.0, "shortest_and_mean_A": [3.38, 3.38]}, {"pair": "Ba–Sr", "per_nm2": 6.5, "shortest_and_mean_A": [3.93, 3.93]}], "Bader_charge_of_the_electrode's_nearer_half_e_per_nm2": 1.72, "outermost_non-metals'_mean_Bader_charges_e": {"O": -1.31}, "search": "Of 2 structures relaxed on PET-MAD, no other was distinct and low enough to try in DFT."}, "top": {"outermost_cations_to_the_electrode's_first_plane_A": 1.88, "that_plane's_buckling_A": 0.1, "outermost_non-metals'_heights_beyond_those_cations_A": {"O": [-0.08, -0.08]}, "contacts_from_the_film_to_the_electrode": [{"pair": "Ti–O", "per_nm2": 6.5, "shortest_and_mean_A": [1.83, 1.83]}, {"pair": "O–Sr", "per_nm2": 26.0, "shortest_and_mean_A": [2.81, 2.81]}, {"pair": "Ti–Sr", "per_nm2": 26.0, "shortest_and_mean_A": [3.38, 3.38]}, {"pair": "Ba–Sr", "per_nm2": 6.5, "shortest_and_mean_A": [4.01, 4.01]}], "Bader_charge_of_the_electrode's_nearer_half_e_per_nm2": 0.8, "outermost_non-metals'_mean_Bader_charges_e": {"O": -1.31}, "search": "Of 2 structures relaxed on PET-MAD, no other was distinct and low enough to try in DFT."}}, "r²SCAN+rVV10_structure": {"formula": "Ti9O36Ba8Sr4Ru3", "cell_A": [[3.926, 0.0, 0.0], [0.0, 3.926, 0.0], [0.0, 0.0, 48.321]], "atoms_x_y_z_A": "O 1.96 1.96 -5.98; Sr 0.00 0.00 -5.94; O 0.00 1.96 -4.01; O 1.96 0.00 -4.01; Ru 1.96 1.96 -3.96; O 1.96 1.96 -2.02; Sr 0.00 0.00 -1.93; O 1.96 0.00 -0.12; O 0.00 1.96 -0.12; Ti 1.96 1.96 0.00; O 1.96 1.96 1.89; Ba 0.00 0.00 1.99; O 1.96 0.00 3.97; O 0.00 1.96 3.97; Ti 1.96 1.96 4.08; O 1.96 1.96 5.96; Ba 0.00 0.00 6.06; O 1.96 0.00 8.04; O 0.00 1.96 8.04; Ti 1.96 1.96 8.16; O 1.96 1.96 10.03; Ba 0.00 0.00 10.12; O 1.96 0.00 12.11; O 0.00 1.96 12.11; Ti 1.96 1.96 12.23; O 1.96 1.96 14.10; Ba 0.00 0.00 14.20; O 1.96 0.00 16.19; O 0.00 1.96 16.19; Ti 1.96 1.96 16.30; O 1.96 1.96 18.17; Ba 0.00 0.00 18.27; O 1.96 0.00 20.26; O 0.00 1.96 20.26; Ti 1.96 1.96 20.38; O 1.96 1.96 22.25; Ba 0.00 0.00 22.35; O 1.96 0.00 24.34; O 0.00 1.96 24.34; Ti 1.96 1.96 24.45; O 1.96 1.96 26.33; Ba 0.00 0.00 26.42; O 1.96 0.00 28.41; O 0.00 1.96 28.41; Ti 1.96 1.96 28.53; O 1.96 1.96 30.40; Ba 0.00 0.00 30.50; O 1.96 0.00 32.50; O 0.00 1.96 32.50; Ti 1.96 1.96 32.58; O 1.96 1.96 34.41; Sr 0.00 0.00 34.51; O 0.00 1.96 36.37; O 1.96 0.00 36.37; Ru 1.96 1.96 36.42; O 1.96 1.96 38.39; Sr 0.00 0.00 38.43; O 0.00 1.96 40.36; O 1.96 0.00 40.36; Ru 1.96 1.96 40.38"}}, "notes_on_the_results": {"doubts": ["In this stack, spin moves r²SCAN+rVV10's barriers by up to 0.144 eV (6.4% of its gap), and the voltage across the film from -0.995 to -0.933 V (by 6%).", "In this stack, in r²SCAN+rVV10 a band edge at a face is within 0.3 eV of the Fermi level or past it, so carriers may spill into the film and screen it more than they would with the true gap."]}, "run_times": ["r²SCAN+rVV10 relaxation of the film's bulk crystal in VASP, 2 runs (5 atoms): 258 to 494 s each on 32 vCPUs (AMD EPYC).", "r²SCAN+rVV10, PBEsol, LDA, RPBE, TASK band edges of the film's bulk crystal in VASP (5 atoms): 57 s on 32 vCPUs (AMD EPYC).", "HSE06 band edges of the film's bulk crystal in VASP (5 atoms): 1,130 s on 32 vCPUs (AMD EPYC).", "r²SCAN+rVV10 Berry phases and PBEsol optical permittivity of the film's bulk crystal in VASP (5 atoms): 858 s on 32 vCPUs (AMD EPYC).", "r²SCAN+rVV10 relaxation of an electrode's bulk crystal in VASP (5 atoms): 482 s on 16 vCPUs (AMD EPYC).", "search for an interface's structure with the learned potential PET-MAD, 2 runs (35 atoms): 40 to 147 s each on 8 vCPUs (Intel Xeon).", "first relaxation of a capacitor with the learned potential PET-MAD (60 atoms): 26 s on 8 vCPUs (Intel Xeon).", "r²SCAN+rVV10 relaxation of a capacitor in VASP, with steps from PET-MAD (60 atoms): 1,285 s on 32 vCPUs (AMD EPYC).", "r²SCAN+rVV10 single point of a capacitor in VASP, with Bader charges by critic2 (60 atoms): 369 s on 32 vCPUs (AMD EPYC).", "PBEsol, LDA, RPBE single points of a capacitor in VASP (60 atoms): 1,014 s on 32 vCPUs (AMD EPYC).", "PBEsol single point of a capacitor in VASP (60 atoms): 282 s on 32 vCPUs (Intel Xeon).", "r²SCAN+rVV10 single point of a capacitor with spin in VASP (60 atoms): 956 s on 32 vCPUs (AMD EPYC).", "TASK single point of a capacitor in VASP (60 atoms): 375 s on 32 vCPUs (AMD EPYC).", "r²SCAN+rVV10 band edges and Berry phase of a crystal that repeats the film's middle in VASP (5 atoms): 180 s on 32 vCPUs (AMD EPYC)."]}